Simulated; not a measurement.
{"formula": "Cs2Li14Pb3O14", "space_group": "Immm", "property": "spin–orbit splittings at the band edges", "method": {"name": "r²SCAN with spin–orbit coupling", "program": "dft", "known_error": "In our tests on 11 semiconductors with no atom heavier than tellurium, r²SCAN's split-off energies were typically 5% under the measured ones (in Carrier and Wei, arXiv:cond-mat/0403409), while its gaps are usually too narrow, and its spin splittings have had only one test against measurement (Sakano et al., arXiv:1205.3005)."}, "notes": ["The bands, and so the gap, were made self-consistent with spin–orbit coupling, with no atom moved.", "The crystal has an inversion, which with time reversal keeps every level twofold, so no band's spins are split.", "Coordinates of k are in the reciprocal axes of the conventional cell.", "The remaining notes are on the crystal's structure and ground state.", "The gap in r²SCAN is typically 20 to 30% too narrow, by our tests."], "values": {"r²SCAN_gap_without_the_coupling_eV": 2.51, "r²SCAN_gap_with_the_coupling_eV": 2.53, "valence_top_at": "zone-boundary point k = (0.5, 0.5, 0.5)", "conduction_bottom_at": "Γ", "valence_spin_splitting_meV": 0, "valence_spin_splitting_coefficient_α_eV_Å": 0, "conduction_spin_splitting_meV": 0, "conduction_spin_splitting_coefficient_α_eV_Å": 0}, "structure": {"cell": {"a": 7.323, "b": 7.994, "c": 12.95}, "sites": [["Cs", "4e", 0.2665, 0, 0], ["Li", "4g", 0, 0.3432, 0], ["Li", "8l", 0, 0.3543, 0.2683], ["Li", "16o", 0.2273, 0.3451, 0.1352], ["Pb", "2c", 0.5, 0.5, 0], ["Pb", "4i", 0, 0, 0.2298], ["O", "4f", 0.2056, 0.5, 0], ["O", "8l", 0, 0.1847, 0.3722], ["O", "8l", 0, 0.2208, 0.1318], ["O", "8m", 0.2908, 0, 0.2506]], "relaxed_in": "r²SCAN", "starting_structure": "a calculated one from the Materials Cloud three-dimensional crystals database, as copied in the data set Massive Atomic Diversity"}, "ground_state": {"method": "r²SCAN", "program": "dft", "energy_above_hull_meV_per_atom": 0, "magnetic_order": "none"}, "notes_on_the_results": {"notes": ["Without the coupling, neither edge is a threefold level that lies clear of the other bands, so no split-off energy is given."]}, "run_times": {"this_property": ["r²SCAN+SOC single point with band energies (33 atoms, 32 k-points, with a search for the band edges over many further k-points): 33 s on 16 vCPUs (AMD EPYC)."]}}